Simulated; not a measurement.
{"step": "H in the O vacancy + H on a nearby anion → the vacancy + H₂, in a cell of charge +2", "site": "a vacancy of O", "place": "2.7 Å into the amorphous HfO₂ from interface 1, amorphous HfO₂ under amorphous SiO₂", "stack": "amorphous HfO₂ on amorphous SiO₂", "series": ["the reactions of one O vacancy (at O80, a vacancy of O) in a stack of amorphous HfO₂ on amorphous SiO₂, by the reagent", "the step H in the O vacancy + H on a nearby anion → the vacancy + H₂, in a cell of charge +2, at the O vacancy of amorphous HfO₂ in a stack of amorphous HfO₂ on amorphous SiO₂, by its depth at interface 1, amorphous HfO₂ under amorphous SiO₂"], "model": "The clean cell has 225 atoms and is 11.0 × 11.0 Å in the plane. It repeats 12 Å of amorphous HfO₂ and 12 Å of amorphous SiO₂, with no vacuum. The periodic stack has 12 Å of amorphous HfO₂ and 12 Å of amorphous SiO₂, with two abrupt interfaces and no hydrogen. Both glasses were melted and quenched together, with walls to keep their cations from mixing, on the learned potential NEP89, and then annealed on the learned potential PET-MAD, while a restraint kept the layers from polarising along the normal. This one was chosen from 12 that r²SCAN relaxed, by their energies, gaps, built-in fields and odd coordinations. r²SCAN aged it by keeping whichever of 441 local disturbances lowered it, and relaxed its atoms and its period at a fixed area. It is one model of many possible local structures.", "method": "Plane-wave PAW DFT in our DFT code, with waves that fade out about a cutoff of 510 eV and end at 561, the one k-point (¼, ¼, ¼) and 0.01 eV of Gaussian smearing. A model of springs sketched routes for this step, with its possible partners and the sides from which they meet. A learned potential followed those, and proposed 4 routes. The meta-GGA r²SCAN took a single point at each one's top, and relaxed the ends of each, with all atoms free in a fixed lattice. It ran a climbing-image nudged elastic band of five inner images on 3 of them, and the one with about the lowest top is given, with a preference for the named bonds and for low ends. The screened hybrid HSE06 then relaxed that route's ends and band again. The values in the double range-separated hybrid HISS are single points on HSE06's structures. A charge's periodic images are removed by this study's own solution of Komsa and Pasquarello's model for layered dielectrics. A band edge is the bulk's in the same functional, lined up by the potential in its layer. Every functional's start, top and end were solved with a search for lower electronic states. This is one step at one site of one model, and another mechanism can be lower. The energies have no vibrations, tunnelling or temperature.", "known_errors": "Against 10 measured activation energies of H₂'s reaction with dangling bonds and of the H's loss, with zero-point terms, HSE06 was 0.35 eV off on average (16% of their size). That missed our marks, but beat predicting no change between like cases. The others' mean misses were: HISS 0.36 eV (17%), r²SCAN 0.39 eV (18%). At the Si and Ge of a channel, its barriers counted from H₂ in the gas were on average 0.33 eV too low (21%), and its energies to free an H atom 0.48 eV too high (18%). Some of the measured barriers count from H₂ dissolved in the oxide, which could move that first error by 0.1 eV (6%) either way. Those are all in Si, SiGe, SiC or SiO₂, and no other material's, passivant's or step's energy was checked. In 162 cases drawn at random, a wider search from another seed found a top over 0.1 eV lower in r²SCAN for 11, by up to 1.05 eV (65% of its barrier). In 124 cases, VASP's r²SCAN barrier on the same structures differed by 0.01 eV on average (0.9%).", "conventions": "The reaction energy is the end's less the start's. Each is this route's own local minimum, with the reactants or the products side by side, and their lowest form can lie well under it. Atoms keep their numbers in the clean stack, but for added ones and the site's own H, which follow those, and z runs across the layers. Each near atom is given in one periodic image, so a bond may cross the cell's edge. An IAO charge is an atom's charge in our DFT code's intrinsic atomic orbitals. This thin cell's gap is wider than the bulk's, so it can hold a carrier on atoms that it would leave in a thick layer.", "bonds_in_HSE06": {"broken": ["Hf1–O161", "Hf3–H226", "Hf6–O79", "Hf22–O216", "Hf23–O58", "O79–H227"], "formed": ["Hf1–O43", "Hf1–O79", "Hf3–O97", "H226–H227"]}, "barrier_eV": {"HSE06": 1.26, "HISS": 1.42, "r²SCAN": 1.14}, "reverse_barrier_eV": {"HSE06": 0.24, "HISS": 0.28, "r²SCAN": 0.24}, "reaction_energy_eV": {"HSE06": 1.02, "HISS": 1.14, "r²SCAN": 0.9}, "agreement_of_the_functionals": {"spread_of_the_barrier": "0.28 eV, or 22% of HSE06's barrier", "all_give_the_reaction_energy_one_sign": true}, "paths": {"HSE06": {"distance_along_it_angstrom": [0.0, 0.85, 1.88, 2.6, 3.56, 4.35, 5.55], "uncorrected_energy_eV": [0.0, 0.05, 0.16, 0.43, 0.66, 1.26, 1.01], "lengths_angstrom": {"Hf1–O43": [3.01, 2.91, 2.47, 2.41, 2.36, 2.31, 2.26], "Hf1–O79": [3.49, 3.46, 3.19, 2.74, 2.38, 2.33, 2.31], "Hf1–O161": [2.36, 2.51, 3.19, 3.38, 3.56, 3.66, 3.71], "Hf3–O97": [3.04, 3.04, 3.04, 2.94, 2.53, 2.4, 2.52], "Hf3–H226": [2.09, 2.08, 2.07, 2.11, 2.36, 2.44, 2.41], "Hf6–O79": [2.39, 2.39, 2.43, 2.97, 3.45, 3.52, 3.54], "Hf6–H226": [2.6, 2.61, 2.56, 2.49, 2.37, 2.4, 2.67], "Hf22–O216": [2.67, 2.89, 2.96, 2.97, 3.01, 3.01, 2.99], "Hf23–O58": [2.53, 2.58, 2.74, 2.86, 2.98, 3.02, 3.04], "Hf24–H226": [2.01, 2.01, 2.04, 2.12, 2.29, 2.53, 2.43], "O79–H227": [0.99, 0.99, 0.99, 0.97, 0.97, 1.35, 2.22], "H226–H227": [2.62, 2.62, 2.55, 2.37, 1.76, 0.92, 0.76]}}, "r²SCAN": {"distance_along_it_angstrom": [0.0, 0.79, 1.67, 2.46, 3.28, 4.07, 5.27], "uncorrected_energy_eV": [0.0, 0.06, 0.17, 0.47, 0.64, 1.15, 0.89], "lengths_angstrom": {"Hf1–O43": [3.0, 2.84, 2.48, 2.41, 2.36, 2.31, 2.25], "Hf1–O79": [3.49, 3.42, 3.17, 2.65, 2.38, 2.33, 2.31], "Hf1–O161": [2.36, 2.64, 3.19, 3.4, 3.55, 3.66, 3.72], "Hf3–O97": [3.03, 3.03, 3.02, 2.9, 2.51, 2.4, 2.54], "Hf3–H226": [2.09, 2.08, 2.08, 2.12, 2.35, 2.44, 2.39], "Hf6–O79": [2.38, 2.38, 2.45, 3.08, 3.43, 3.52, 3.53], "Hf6–H226": [2.59, 2.59, 2.53, 2.48, 2.36, 2.4, 2.67], "Hf22–O216": [2.59, 2.8, 2.91, 2.91, 2.94, 2.95, 2.92], "Hf23–O58": [2.54, 2.59, 2.73, 2.86, 2.97, 3.01, 3.04], "Hf24–H226": [2.01, 2.01, 2.04, 2.13, 2.28, 2.49, 2.42], "O79–H227": [0.99, 0.99, 0.99, 0.97, 0.97, 1.34, 2.22], "H226–H227": [2.62, 2.61, 2.54, 2.3, 1.78, 0.93, 0.76]}}}, "hydrogen's_vibrations_in_r²SCAN": {"moving_atoms_with_all_others_held": ["H226", "H227"], "harmonic_modes_per_cm": {"start": [821, 835, 894, 1057, 1569, 3094], "top": ["535i", 542, 646, 1243, 1535, 2013], "end": [382, 487, 621, 718, 1068, 4096]}, "zero_point_energy_to_add_eV": {"barrier": {"H": -0.142, "D": -0.1}, "reverse_barrier": {"H": -0.086, "D": -0.061}, "reaction_energy": {"H": -0.056, "D": -0.039}}}, "rates": {"about": "Estimates as (kT/h) exp(−barrier/kT), with any zero-point term above, and with no entropy or tunnelling. They are for atoms that already lie as at that end, so the supply of a reactant isn't in them. A barrier under 0.15 eV has none, nor has a path with no top between its ends, or an end that is held or that lies over a dip. The isotope ratio is from the harmonic partition functions of the modes above. An error of 0.1 eV is a factor of 18 at 125 °C, and of 6 at 400 °C.", "forward at 125 °C": {"log10_per_second": {"HSE06": -1.2, "HISS": -3.3, "r²SCAN": 0.3}, "spread_in_decades": 3.6, "rate_over_that_with_D_for_every_moving_H": 3.3}, "forward at 400 °C": {"log10_per_second": {"HSE06": 4.8, "HISS": 3.6, "r²SCAN": 5.7}, "spread_in_decades": 2.1, "rate_over_that_with_D_for_every_moving_H": 2.1}, "reverse at 125 °C": {"log10_per_second": {"HSE06": 11.0, "HISS": 10.5, "r²SCAN": 11.0}, "spread_in_decades": 0.5, "rate_over_that_with_D_for_every_moving_H": 2.8}, "reverse at 400 °C": {"log10_per_second": {"HSE06": 12.0, "HISS": 11.7, "r²SCAN": 12.0}, "spread_in_decades": 0.3, "rate_over_that_with_D_for_every_moving_H": 2.2}}, "electrons_in_HSE06": {"gap of amorphous HfO₂, eV": 5.55, "start": {"iao_charges": {"H226": -0.35, "H227": 0.39, "Hf3": 1.51, "Hf24": 1.57, "Hf6": 1.58, "O79": -0.74}, "localised orbitals over the valence edge of amorphous HfO₂": [{"eV": 5.36, "spin": "both", "filling": 0.0, "largest_shares": {"Hf6": 0.1, "Hf3": 0.09, "Hf24": 0.08, "H226": 0.06}}]}, "top": {"iao_charges": {"H226": -0.22, "H227": 0.2, "Hf3": 1.51, "Hf24": 1.62, "Hf6": 1.54, "O79": -0.78}, "localised orbitals over the valence edge of amorphous HfO₂": [{"eV": 5.2, "spin": "both", "filling": 0.0, "largest_shares": {"Hf6": 0.16, "Hf34": 0.08, "Hf33": 0.08, "Hf38": 0.04}}]}, "end": {"iao_charges": {"H226": 0.0, "H227": 0.09, "Hf3": 1.49, "Hf24": 1.61, "Hf6": 1.55, "O79": -0.79}, "localised orbitals over the valence edge of amorphous HfO₂": [{"eV": 5.37, "spin": "both", "filling": 0.0, "largest_shares": {"Hf3": 0.08, "Hf25": 0.06, "Hf10": 0.05, "Hf24": 0.04}}]}}, "ends_in_HSE06": {"start": [{"atom": "H226", "bonds_angstrom": {"Hf24": 2.013, "Hf3": 2.09}, "bond_angles_degrees": [146.8]}, {"atom": "H227", "bonds_angstrom": {"O79": 0.991}}, {"atom": "Hf3", "bonds_angstrom": {"O78": 1.956, "O120": 2.018, "O109": 2.066, "H226": 2.09, "O79": 2.17, "O114": 2.235}}, {"atom": "Hf24", "bonds_angstrom": {"O72": 1.935, "O222": 2.009, "H226": 2.013, "O162": 2.091, "O191": 2.169, "O195": 2.175}}, {"atom": "Hf6", "bonds_angstrom": {"O107": 2.015, "O119": 2.037, "O171": 2.108, "O98": 2.123, "O191": 2.3, "O79": 2.389, "O77": 2.389}}, {"atom": "O79", "bonds_angstrom": {"H227": 0.991, "Hf3": 2.17, "Hf35": 2.194, "Hf6": 2.389}, "bond_angles_degrees": [97.3, 105.4, 109.1, 111.0, 116.7, 117.8]}], "end": [{"atom": "H226", "bonds_angstrom": {"H227": 0.761, "Hf24": 2.434}, "bond_angles_degrees": [84.1]}, {"atom": "H227", "bonds_angstrom": {"H226": 0.761, "Hf3": 2.391}, "bond_angles_degrees": [82.0]}, {"atom": "Hf3", "bonds_angstrom": {"O78": 1.923, "O79": 2.048, "O120": 2.057, "O109": 2.128, "O114": 2.254, "H227": 2.391, "O97": 2.523}}, {"atom": "Hf24", "bonds_angstrom": {"O72": 1.896, "O222": 1.994, "O162": 2.097, "O191": 2.12, "O195": 2.141, "H226": 2.434}}, {"atom": "Hf6", "bonds_angstrom": {"O107": 1.988, "O119": 1.99, "O171": 2.114, "O98": 2.134, "O77": 2.139, "O191": 2.324}}, {"atom": "O79", "bonds_angstrom": {"Hf35": 2.046, "Hf3": 2.048, "Hf1": 2.313}, "bond_angles_degrees": [91.0, 118.9, 133.5]}]}, "near_atoms_in_HSE06_angstrom": {"start": {"H227": [-0.87, -0.54, 0.5], "H226": [1.32, 0.88, 0.27], "O79": [-0.43, -0.54, -0.38], "Hf3": [-0.25, 1.55, -0.94], "Hf6": [1.72, -1.57, -0.5], "O191": [1.67, -1.19, 1.77], "O120": [0.29, 0.82, -2.75], "O114": [-0.71, 2.7, 0.91], "O171": [0.5, -2.19, -2.1], "Hf35": [-1.46, -1.89, -1.77], "O210": [-2.15, 0.01, 1.51], "O107": [2.55, -0.15, -1.67], "O162": [0.26, 1.0, 2.97], "Hf24": [2.15, 0.9, 2.1], "Hf1": [-3.7, -0.87, 0.79], "O43": [-1.69, -3.01, 0.16], "O109": [1.25, 2.88, -1.43], "O98": [0.96, -3.39, 0.28], "O78": [-2.11, 2.08, -1.24], "O222": [1.88, 2.86, 1.79], "O224": [-3.32, -1.17, -1.14], "O195": [3.74, 1.49, 0.73], "O77": [3.96, -1.34, 0.31], "Hf20": [2.88, 3.23, -0.11], "O97": [-0.87, 2.97, -3.56], "O119": [2.82, -2.99, -1.46], "O64": [-0.91, 4.58, -1.37], "O72": [3.53, 0.52, 3.41], "Hf34": [2.67, -4.49, -0.13], "O58": [3.3, -2.11, 3.7], "Hf23": [4.75, -2.59, 1.68], "O161": [-5.31, -0.9, 2.52], "Hf22": [-0.63, -4.23, -6.22], "O216": [-1.25, -3.1, -8.56]}, "top, those over 0.1 Å from the start": {"H227": [0.0, 0.0, 0.0], "H226": [0.83, 0.35, 0.19], "O79": [-1.19, -0.17, -0.62], "Hf3": [-0.53, 1.8, -1.24], "Hf6": [2.0, -1.65, -0.41], "O191": [1.8, -1.14, 1.83], "O114": [-0.81, 2.7, 0.81], "O171": [0.63, -2.13, -1.95], "Hf35": [-1.31, -1.71, -2.03], "O210": [-2.33, 0.03, 1.87], "Hf24": [2.17, 0.89, 2.26], "Hf1": [-3.1, -0.98, 0.44], "O43": [-1.72, -2.81, 0.22], "O78": [-2.39, 2.3, -1.38], "O222": [1.75, 2.75, 1.69], "O224": [-3.31, -1.4, -1.53], "O195": [3.69, 1.33, 0.8], "O77": [4.04, -1.43, 0.2], "O97": [-0.82, 2.91, -3.35], "O119": [2.93, -3.14, -1.4], "O72": [3.33, 0.84, 3.76], "Hf34": [2.72, -4.53, 0.06], "O58": [3.05, -2.04, 4.03], "Hf23": [4.91, -2.48, 1.69], "O161": [-5.9, -0.87, 2.79], "Hf22": [-0.55, -4.25, -6.11], "O216": [-1.37, -3.15, -8.8]}, "end, those over 0.1 Å from the start": {"H227": [0.59, 0.51, 0.52], "H226": [1.2, 0.76, 0.14], "O79": [-1.17, -0.18, -0.64], "Hf3": [-0.57, 1.69, -1.2], "Hf6": [2.01, -1.72, -0.42], "O191": [1.8, -1.09, 1.81], "O120": [0.27, 0.71, -2.8], "O114": [-0.81, 2.69, 0.8], "O171": [0.64, -2.18, -1.96], "Hf35": [-1.28, -1.65, -2.05], "O210": [-2.35, 0.06, 1.86], "O107": [2.54, -0.14, -1.51], "Hf24": [2.22, 0.92, 2.34], "Hf1": [-3.06, -1.0, 0.42], "O43": [-1.72, -2.81, 0.24], "O109": [1.25, 2.79, -1.39], "O78": [-2.39, 2.29, -1.39], "O222": [1.77, 2.77, 1.75], "O224": [-3.3, -1.42, -1.55], "O195": [3.68, 1.32, 0.82], "O77": [4.05, -1.45, 0.18], "Hf20": [2.92, 3.16, -0.04], "O97": [-0.85, 2.92, -3.39], "O119": [2.94, -3.17, -1.41], "O72": [3.4, 0.87, 3.83], "Hf34": [2.72, -4.56, 0.06], "O58": [3.05, -2.03, 4.02], "Hf23": [4.92, -2.48, 1.67], "O161": [-5.91, -0.88, 2.79], "Hf22": [-0.57, -4.25, -6.11], "O216": [-1.37, -3.13, -8.77]}}, "other_routes_in_r²SCAN": ["Its top lies 0.01 eV over the given one's.", "Its top lies 0.08 eV over the given one's."], "run_times": ["r²SCAN relaxation in our DFT code (225 atoms): 109 s on 16 vCPUs (AMD EPYC).", "r²SCAN single point with a search for lower states in our DFT code, 3 runs (225 to 226 atoms): 203 to 352 s each on 16 vCPUs (AMD EPYC, Intel Xeon).", "sketches of the reaction's routes from a model of springs: 4 s on 2 vCPUs (AMD EPYC).", "searches for saddles and their ends with a learned potential, and not DFT (226 atoms): 42 s on one shared H100.", "r²SCAN single point in our DFT code, 4 runs (226 atoms): 73 to 118 s each on 16 vCPUs (AMD EPYC 9755, Intel Xeon 6975P-C).", "r²SCAN relaxation of a reaction's end in our DFT code, 8 runs (226 atoms): 226 to 895 s each on 16 vCPUs (AMD EPYC, AMD EPYC 9755, Intel Xeon).", "r²SCAN elastic band in our DFT code, 3 runs (226 atoms): 1,541 to 3,682 s each on 16 vCPUs (AMD EPYC 9755, Intel Xeon).", "r²SCAN single point with a search for lower states in our DFT code (226 atoms): 15 s on one H100.", "HSE06 relaxation in our DFT code (225 atoms): 633 s on 16 vCPUs (AMD EPYC).", "HSE06 single point with a search for lower states in our DFT code (225 atoms): 48 s on one H200.", "HSE06 relaxation of a reaction's end in our DFT code (226 atoms): 561 s on 16 vCPUs (Intel Xeon).", "HSE06 relaxation of a reaction's end in our DFT code (226 atoms): 26 s on one H100.", "HSE06 elastic band in our DFT code (226 atoms): 120 s on one H100.", "HSE06 single point with a search for lower states in our DFT code, 3 runs (226 atoms): 48 to 49 s each on one H100.", "HISS single point with a search for lower states in our DFT code, 3 runs (226 atoms): 65 to 66 s each on one H100.", "HISS single point with a search for lower states in our DFT code (225 atoms): 75 s on one H200.", "r²SCAN displacements of hydrogen in our DFT code, 3 runs (226 atoms): 281 to 501 s each on 16 vCPUs (AMD EPYC, Intel Xeon, Intel Xeon 6975P-C)."]}